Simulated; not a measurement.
{"formula": "Sr2CuO2Br", "space_group": "R-3m", "property": "point defect", "of": {"defect": "interstitial H"}, "method": {"name": "r²SCAN supercell at one k-point, searched from several starting structures in PBEsol, corrected for its size, and set against HSE06's band edges", "program": "VASP 6.6.1, with our DFT code for the band edges and the permittivity, and pydefect 0.10.1 for the correction", "known_error": "Hydrogen's levels were 0.07 eV from measured ones on average in eight semiconductors, though in wide gaps it came out deep where a shallow state is also seen; formation energies were 0.5 eV off for Schottky and Frenkel pairs, nearly all in halides, and a like calculation of neutral oxygen vacancies was 0.8 eV off."}, "notes": ["Charges from +1 to −1 were calculated, in a supercell of 48 atoms whose images lie 10.7 Å apart. There, at one mean-value k-point, away from Γ, VASP relaxed eleven defect structures with PBEsol, and then, with r²SCAN, the best at each charge that the defect held. A relaxation stops, often at its first step in the second functional, once it is predicted to gain under 4 meV more in the first or 8 meV in the second, and that gain is counted. One that runs out of steps may have up to 50 meV left. The size correction (after Kumagai and Oba) uses a static permittivity of 7.4.", "Only its likeliest places were calculated, so a lower one may have been missed. Only the nearest neighbours are listed, so longer bonds may be left out. HSE06 often makes so wide a gap too narrow, by a few tenths of an eV or, in the widest, by over 2 eV, so levels may lie further from one edge or both than is given, and one just inside the true gap may be missed. The edges' error also passes into the formation energies of charged states, and of those with a shallow or localised carrier.", "The remaining notes are on the crystal's structure and ground state.", "r²SCAN puts Cu's and Ag's filled d levels too high, so such a compound's gap is typically 0.8 to 1.5 eV too narrow, and can close."], "caution": "Some of these results are doubtful; see the notes after them.", "structure": {"cell": {"a": 4.043, "c": 28.322}, "sites": [["Sr", "6c", 0, 0, 0.2475], ["Cu", "3a", 0, 0, 0], ["O", "6c", 0, 0, 0.0633], ["Br", "3b", 0, 0, 0.5]], "relaxed_in": "r²SCAN", "starting_structure": "a measured one from the Crystallography Open Database"}, "values": {"host_band_gap_eV": 4.18, "stable_charges": [1, 0, -1], "transition_levels": [{"charges": "+1/0", "above_valence_band_eV": 2.0, "below_conduction_band_eV": 2.18}, {"charges": "0/-1", "above_valence_band_eV": 2.75, "below_conduction_band_eV": 1.43}], "formation_energy_with_fermi_level_at_valence_band_top_eV": {"+1": -0.14, "0": 1.86, "-1": 4.62}, "formation_energy_with_fermi_level_in_mid_gap_eV": 1.86, "growth_for_these_energies": {"favours_the_defect": "most", "chemical_potentials_from_elements_at_0_K_eV": {"H": -1.07}, "in_equilibrium_with": ["elemental Cu", "solid SrO from the Materials Project", "solid Sr(OH)Br from the Materials Project"]}, "unpaired_electrons": {"+1": 0, "0": 1, "-1": 0}}, "ground_state": {"method": "r²SCAN", "program": "our DFT code", "energy_above_hull_meV_per_atom": 0, "magnetic_order": "none"}, "notes_on_the_results": {"notes": ["Aligned by the mean electrostatic potential, HSE06's valence-band top lies 1.10 eV below r²SCAN's, and its conduction-band bottom 0.23 eV above r²SCAN's, whose gap is 2.85 eV with the supercell's settings. Unless it is said below, a deep level stays put while those edges move, so its depth changes by that edge's shift.", "At a charge of +1, it has 1 O at 0.99 Å. At a charge of 0, with one unpaired electron and 63% of the atoms' spin on two Cu, it has 2 Cu at 1.74 Å. At a charge of −1, it has 2 Cu at 1.98 Å and 2 Sr at 2.47 to 2.53 Å.", "From H₂ gas at 1000 K and 1 bar, whatever else that would form, H⁺ costs −0.49 eV with the Fermi level at the valence-band top.", "At a charge of +1 the defect can capture an electron from the conduction-band bottom, which frees 2.18 eV. Its luminescence isn't settled, since with the atoms held the charge of 0 didn't stay on the defect, so these numbers are only for information. The atoms then rearrange, by 7.1 amu^½ Å in mass-weighted distance, and give 1.91 eV to phonons, so the emission peaks at 0.28 eV. Of that relaxation, 0.21 eV is the correction for the cell's size, mostly for the ions' polarisation beyond it. The motion and its forces are only those within the cell. An atom moves by 1.5 Å or more, so that distance is too long if a like site lies nearer. By the forces that set off that motion, the phonons' mean energy is 18 meV, and so the Huang–Rhys factor is 108. That makes the band 0.43 eV wide at half its height in the cold, and 0.75 eV at 300 K. The two states' parabolas cross 0.01 eV up, which is the classical barrier to capture without light. Any error in HSE06's gap passes into these energies.", "Br₂, H₂ and O₂ are taken as no richer than at 1000 K and 1 bar, and all else is at 0 K. Steam and hydrogen's other gaseous compounds are counted only as solids at 0 K, so in a crystal that hydrogen reduces easily the true formation energy is higher. With the Fermi level less than 0.14 eV above the valence-band top its energy is below zero, so it would form until it had pushed the Fermi level back."]}, "run_times": {"this_property": ["Our DFT code, r²SCAN single point (6 atoms, 100 k-points): 4 s on 4 vCPUs (AMD EPYC).", "Our DFT code, HSE06 single point with band energies (6 atoms, 100 k-points, bands at 1 k-point): 21 s on 16 vCPUs (AMD EPYC).", "Our DFT code, r²SCAN single point with band energies (6 atoms, 144 k-points, bands at 4 k-points): 4 s on 4 vCPUs (AMD EPYC).", "Our DFT code, r²SCAN DFPT Γ-point phonons, permittivity and Born charges with their ground state (6 atoms, 121 k-points, further k-points of its own for the field's response): 15 s on 16 vCPUs (AMD EPYC).", "pydefect, finite-size charge corrections, 12 runs: 2 to 3 s each on 4 vCPUs (AMD EPYC), summing to 32 s.", "Its runs, timed or not, include those on the perfect crystal, and any on an element, but not those behind its hull of competing phases."]}}